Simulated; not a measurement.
{"fragment": "Mo(cyclo[CCHCHCHCHCH])(CO)3", "formula": "MoC9H5O3", "covered_by": "O*, 20 in the cell, or 11.4 a nm²", "face": "Mo(110)", "about": "Part of a network of reactions for the thermal atomic layer deposition of Mo on itself. The slab was cut from the crystal at rev-vdW-DF2's lattice (a = 3.149 Å), and is 6.7 Å thick, with its lowest 50% of atoms held. In rev-vdW-DF2's tests of this slab with Cl, CO and an adatom, a finer k-mesh than the energies' moved an energy of adsorption by up to 0.03 eV (1.5%), a wider cell (where the site was the same) by 0.02 eV (0.8%), and more held layers by 0.02 eV (0.9%), where the percentages are of those energies' mean size. ", "method": "Plane-wave PAW DFT in our DFT code. rev-vdW-DF2 made the structures and vibrations, from starts that learned potentials proposed, and r²SCAN+rVV10, optB88-vdW and RPBE are single points on those structures. optB88-vdW is close kin to rev-vdW-DF2, so their agreement shows little. RPBE has no dispersion, so it binds large fragments too weakly, to the slab and to each other. A star marks what is adsorbed. Energies are electronic, with no zero-point energy unless they say so. PET-MAD ran with D3 dispersion. The slab is Mo100, with its lowest 50 atoms held, in a cell of 1.75 nm² by 25 Å, with a dipole correction. Its k-mesh is 2×2 shifted for structures and 3×3 for energies, which are extrapolated from a Gaussian smearing of 0.2 eV. Each energy had a search for lower electronic states. rev-vdW-DF2's also tested for a magnet, and the other methods have spin only where it found one. In a bond or a structure the slab's atoms are marked (s) and the layer's (l), and z is from the slab's highest atom under the layer alone. Atoms count as bonded within 1.22 times the sum of their covalent radii plus 0.1 Å, and hollows of different stacking aren't told apart. Wavenumbers are with the slab held still, so by the reduced mass the stretch of a bond to one of its atoms is too low, by up to about half where that atom is much the lighter. The layer is held still too, so the stretch of a heavy atom's bond to one of its light atoms can be several times too low. The layer's copies are spectators, and whatever the equation names is added to them. Every structure has that same count, which stay whole on the slab but are arranged anew, and its energy is taken against the layer alone, as its own search arranged it, which needn't be the lowest way. What is added can squeeze the spectators into the rest of a small cell, which can cost more than on a wide face at this coverage. Only a metal atom that is added, bare or in a complex, may bond to spectators, and not if one of its ligands is their like. Any other bond to one counts as another species, and so as another step. Whether such a layer would form, or last at a process's temperature, isn't tested here.", "the_layer_alone_in_rev-vdW-DF2": {"copies_by_their_bonds": {"O to 3 Mo": 16, "O to 4 Mo": 4}}, "known_errors": ["Against 9 binding energies of H, O and small molecules on Ru, Rh and Ir, derived from measurements, the mean absolute error was 0.33 eV (29% of the mean size) in rev-vdW-DF2, 0.49 (43%) in r²SCAN+rVV10, 0.33 (29%) in optB88-vdW and 0.29 (25%) in RPBE. In rev-vdW-DF2, all of them were too strong. RPBE's error is mostly that of NH₃ and two alkanes, which it binds too weakly or not at all. In rev-vdW-DF2, 7 differences between them of over 0.2 eV (0.61 on average) were 25% off, and 100% had the right sign. So rev-vdW-DF2 missed our pass mark (0.2 eV and 25%, with differences under 50% off and 85% right in sign). Trends between faces are barely tested. No measured case had a halogen, a precursor or a large ligand, or was on Mo or a compound.", "In all 26 whole reactions that were checked against tabulated enthalpies (of metal halides, carbonyls and RuO₄), all four methods put the way from the gaseous precursor to the film too far uphill, by a mean 1.6 to 1.9 eV a molecule (47% to 57% of the mean size). Their spread doesn't show this error, and how it's shared among the steps is unknown.", "That check is of clean faces. Among spectators only two values were checked, water's binding among O on Ru and CO's barrier to burning among O on Rh (with 0.44 of a layer, against the measured 0.5), and the mean absolute error was 0.18 eV (20% of the mean size) in rev-vdW-DF2, 0.33 (37%) in r²SCAN+rVV10, 0.18 (21%) in optB88-vdW and 0.27 (30%) in RPBE. These are too few for a pass.", "A lower arrangement may exist. A fragment that is no step's reactant has seldom had such a start.", "Of 161 random states and tops on covered faces, a search twice as long from another seed found one lower by over 0.1 eV for 29 (18%), by 1.12 eV at most, and only a higher one for 25. It found one for 1 of the 2 that had none.", "In 14 random cases with no spin in the narrower cells, VASP's r²SCAN+rVV10 gave the saddles' heights over their two ends within 0.008 eV of this program's on average (1.0% of their mean size), and 0.04 eV at worst."], "search": "The learned potential PET-MAD relaxed 73 starts, and then 72 changes to the lowest. Some were set aside, as it broke up (10 starts); two spectators came within bonding distance (3 starts); one of the slab's atoms left its site (3 starts). Another learned potential relaxed the lowest again. DFT relaxed 4 of the proposed structures.", "reaction": "Mo(solid) + 9 CH4(g) + 3 H2O(g) → Mo(cyclo[CCHCHCHCHCH])(CO)3* + 18.5 H2(g)", "its_energy_eV": {"covered": {"rev-vdW-DF2": 11.52, "r²SCAN+rVV10": 12.96, "optB88-vdW": 10.96, "RPBE": 14.75, "range": "3.79 eV, 30% of their mean size (2.00 eV without RPBE)", "signs": "agree"}, "clean": {"rev-vdW-DF2": 7.46, "r²SCAN+rVV10": 8.72, "optB88-vdW": 7.38, "RPBE": 11.16}}, "rise_from_the_clean_face_eV": {"rev-vdW-DF2": 4.06, "r²SCAN+rVV10": 4.24, "optB88-vdW": 3.58, "RPBE": 3.59, "range": "0.66 eV, 17% of their mean size (0.66 eV without RPBE)", "signs": "agree"}, "in_rev-vdW-DF2": {"bonded": "Mo to 4 Mo; C to 2 Mo; Mo to a spectator's O", "bonded_on_the_clean_face": "Mo to 4 Mo; C to 1 Mo (×2); C to 2 Mo (×4); C to 3 Mo (×2); O to 2 Mo", "bonds_to_the_slab_Å": {"Mo1–Mo(s)": [2.72, 2.84, 2.96, 3.33], "C2–Mo(s)": [2.39, 2.56]}, "own_bonds_Å": {"Mo1–C2": 2.4, "C2–C3": 1.43, "C3–C5": 1.4, "C5–C7": 1.39, "C7–C9": 1.4, "C2–C11": 1.43, "C9–C11": 1.39, "Mo1–C13": 2.0, "C13–O14": 1.15, "Mo1–C15": 2.0, "C15–O16": 1.16, "Mo1–C17": 2.03, "C17–O18": 1.15}, "bader_charge_e": 0.07, "bader_charges_e": {"Mo1": 1.14, "C2": -0.48, "C3": -0.08, "C5": 0.01, "C7": 0.01, "C9": 0.0, "C11": -0.05, "C13": 0.84, "O14": -1.08, "C15": 0.76, "O16": -1.1, "C17": 0.89, "O18": -1.08}, "work_function_eV": {"the_layer_alone": 6.07, "with_it": 5.47}, "wavenumbers_cm-1": "38 45 54 64 65 88 101 119 123 138 139 156 166 183 251 374 392 395 411 419 424 458 484 499 535 556 600 614 685 709 829 908 960 962 981 991 1036 1068 1157 1185 1265 1323 1398 1443 1530 1548 1923 1970 2006 2999 3087 3094 3105 3116", "to_the_nearest_spectators_Å": ["Mo1–O(l) 2.16", "H12–O(l) 2.17", "H4–O(l) 2.49"], "structure_Å": "Mo1 0.00 0.00 2.22; C2 -2.28 -0.74 2.07; C3 -3.17 0.29 2.52; H4 -3.07 1.31 2.16; C5 -4.11 0.08 3.54; H6 -4.77 0.90 3.83; C7 -4.17 -1.15 4.18; H8 -4.91 -1.32 4.97; C9 -3.25 -2.15 3.85; H10 -3.25 -3.10 4.39; C11 -2.33 -1.95 2.83; H12 -1.62 -2.75 2.62; C13 -0.42 1.72 3.15; O14 -0.62 2.67 3.77; C15 1.87 0.55 2.66; O16 2.89 0.87 3.10; C17 0.27 -0.81 4.07; O18 0.46 -1.26 5.11; Mo(s) -1.83 1.61 -0.05; Mo(s) -1.17 -0.94 -0.04; Mo(s) 0.87 1.51 -0.01; Mo(s) 1.63 -1.03 -0.03; Mo(s) -3.80 -0.76 0.01; O(l) 0.17 -1.89 1.20; O(l) -1.64 -4.28 1.09; O(l) -4.28 3.25 1.16"}, "doubts": ["Some of these results are doubtful; see the notes after them."], "notes_on_the_results": {"doubts": ["Mo(cyclo[CCHCHCHCHCH])(CO)3* on the clean face has a ring that lies on the slab, and holds its Mo by only one carbon, so it's well on the way to splitting."]}, "run_times": ["a search for a fragment's layers with the learned potential PET-MAD (137 atoms): 3,365 s on 16 vCPUs (AMD EPYC).", "anneals by molecular dynamics, and relaxations with a learned potential, and not DFT (120 atoms): 127 s on one shared H100.", "relaxations with a learned potential, and not DFT, 2 runs (120 to 138 atoms): 2 to 3 s each on one shared H100.", "rev-vdW-DF2 relaxation of a slab in our DFT code, 8 runs (120 to 138 atoms): 97 to 1,242 s each on 16 vCPUs (AMD EPYC, Intel Xeon).", "rev-vdW-DF2 single point on a slab in our DFT code, with a search for lower electronic states, 3 runs (120 atoms): 42 to 709 s each on 16 vCPUs (AMD EPYC).", "a search for a fragment's poses with the learned potential PET-MAD (118 atoms): 1,536 s on 16 vCPUs (AMD EPYC).", "a search for a fragment's poses among spectators with the learned potential PET-MAD (138 atoms): 966 s on 16 vCPUs (AMD EPYC).", "r²SCAN+rVV10 single point on a slab in our DFT code, with a search for lower electronic states, 2 runs (120 to 138 atoms): 326 to 350 s each on 16 vCPUs (AMD EPYC).", "optB88-vdW single point on a slab in our DFT code, with a search for lower electronic states, 2 runs (120 to 138 atoms): 104 to 192 s each on 16 vCPUs (AMD EPYC, Intel Xeon).", "RPBE single point on a slab in our DFT code, with a search for lower electronic states, 2 runs (120 to 138 atoms): 114 to 126 s each on 16 vCPUs (AMD EPYC).", "a run of our DFT code that needed more memory (138 atoms): 329 s on 16 vCPUs (AMD EPYC).", "rev-vdW-DF2 single point on a slab in our DFT code, with a search for lower electronic states (138 atoms): 333 s on 32 vCPUs (AMD EPYC).", "rev-vdW-DF2 force constants of an adsorbate by finite differences in our DFT code, 3 runs (138 atoms): 1,489 to 2,872 s each on 16 vCPUs (AMD EPYC, Intel Xeon)."]}